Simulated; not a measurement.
{"property": "formation energy and charge levels of a defect in a 2D semiconductor or insulator", "host": "monolayer SnSe (puckered)", "formula": "SnSe", "defect": "In on a site of Sn", "symbol": "In_Sn", "series": ["Atoms on a site of Sn, in monolayer SnSe, with what is put in changing", "Monolayers with In on the site of a cation, with the host changing"], "method": "Plane-wave PAW DFT in our DFT code, on a free-standing monolayer that repeats only in its plane, with no symmetry and no vibrations. r²SCAN+rVV10 made 70 rough relaxations in a cell of 48 sites at one k-point, from different sites, remade bonds, random moves and net spins, and from the lowest neutral shapes among 120 relaxations in the learned potential PET-MAD and in another. r²SCAN+rVV10 relaxed the lowest few at each charge in the main cell of 100 sites at Γ, and HSE06, which has no dispersion here, relaxed the lowest few of those, and each charge's shape at the next. r²SCAN+rVV10 also tried HSE06's lowest. rev-vdW-DF2 relaxed only r²SCAN+rVV10's lowest, or failing that HSE06's. Each of these three functionals has its own lattice, which is held. Forces were brought under 0.025 eV/Å. The charges from −2 to +2 were tried. The screened hybrid is a single point on HSE06's structure. It is r²SCAN with a share of exact exchange that follows the sheet's calculated screening, from 7% at short range to 100% at long range. Spin–orbit coupling is only in the values that name it, which are single points with any moment along the normal. Each listed charge's lowest state in the main cell was tested by our DFT code's search for lower electronic states. A charged cell is corrected to a lone defect by our own form of the dielectric-slab correction (after Komsa and others, Phys. Rev. X 4, 031044), with r²SCAN+rVV10's static polarisabilities and the far atoms' potentials.", "lab_check_and_known_error": "This kind missed its lab check for levels, sites and ionisation energies, and passed it for the type of doping. The levels were measured by tunnelling in Mo and W dichalcogenides on substrates, while these sheets are free, and are themselves uncertain by 0.1 to 0.35 eV. With spin–orbit shifts added, HSE06's one-electron levels missed 21 measured depths by 0.30 eV on average (14% of the gap, against a mark of 10%), mostly by being shallower, and ordered 87% of clearly different pairs rightly. Its charge transition levels missed 12 by 0.29 eV (15%), the screened hybrid's by 0.27 (14%), and both ordered only 55% rightly. HSE06 had the measured type of doping in 24 of 26 cases, and the site, shape or spin in 10 of 14, some of them measured on thicker crystals, and two hosts' ionisation energies missed by 3% on average. Before doubtful measurements were set aside those were 25 of 29, 10 of 15 and, for three hosts, 6%. No formation energy was checked against a measurement. In r²SCAN+rVV10, and mostly in Mo and W dichalcogenides, a cell about twice as large moved formation energies and levels by 0.02 eV on average (under 1% of the mean energy or gap), though a shallow carrier's can move by 0.2. In that functional VASP repeated 49 formation energies to 0.02 eV on average (0.7% of their mean size), and 99 levels to under 0.01 eV (0.3% of the gap). In 59 cases from across this kind, a search with three times the starts found an HSE06 state that was over 0.1 eV lower (4% of a typical gap) at 10 of 195 charges, by up to 0.85 eV, though at none in a Mo or W dichalcogenide.", "definitions": "A defect counts as named while its guests stay near their sites and no other atom leaves its own by most of a bond. Other defects of the same atoms, such as swaps, weren't searched in full. Charge transition levels are thermodynamic, between the lowest shapes and spins found at each charge, and include the weakly screened energy of charging a sheet in vacuum. Of the band gaps, only the screened hybrid's and G₀W₀'s have that energy too, so a level just beyond another method's edge (a negative depth) can be inside a free sheet's gap. The screened hybrid's depths can be a few tenths of an eV too large, as its gap is mostly wider than G₀W₀'s and lacks spin–orbit coupling. A substrate or a dielectric would narrow the gap, and make donors and acceptors shallower. A carrier spreads over the cell if its mean weight on the outer half of the atoms is over 60% of that on all. A charge that is only such a carrier isn't counted, and a method that doesn't hold a charge has no value for its levels. A defect that is positive at mid-gap acts as a donor, and one that is negative as an acceptor, while a neutral one may still be a deep trap. There two charges are given where a level lies within 0.1 eV, and a neutral defect's spread carrier counts as given up. The screening length is 2π times the in-plane polarisability. One-electron levels are Kohn–Sham eigenvalues above that method's valence band, aligned by the far atoms with no charge correction. They're among the ten bands on either side of the last filled one, less those that spread over the cell. Without spin or spin–orbit coupling each holds two electrons. HSE06's solid reservoirs have r²SCAN+rVV10's cells, which are scaled to its own minimum unless they hold layers, chains or molecules. In a limit that is rich in one of the host's elements, the monolayer sets the other's, and no further compound is considered. A method in which the monolayer is unstable against its elements has no such limits. Heights count from the bent sheet, and nearest atoms are in Å from the defect's middle, with z along the normal. Moments are Hirshfeld's. A small v is a vacancy.", "notes": ["At the charge +2, r²SCAN+rVV10 didn't hold a further hole at the defect.", "At the charge -2, r²SCAN+rVV10 didn't hold a further electron at the defect."], "host_values": {"lattice_constants_Å": {"HSE06": [4.196, 4.51], "r²SCAN+rVV10": [4.168, 4.492], "rev-vdW-DF2": [4.267, 4.393]}, "bonds_in_HSE06_Å": {"Sn–Se": [2.69, 2.82]}, "band_gap_eV": {"HSE06": 1.6, "screened hybrid": 2.19, "r²SCAN+rVV10": 1.39, "rev-vdW-DF2": 1.01, "r²SCAN+rVV10 with spin–orbit coupling": 1.3, "G₀W₀ from r²SCAN, on HSE06's structure": 2.22}, "valence_band_from_the_vacuum_eV": {"HSE06": -4.77, "screened hybrid": -5.08, "r²SCAN+rVV10": -4.65, "rev-vdW-DF2": -4.53, "r²SCAN+rVV10 with spin–orbit coupling": -4.64}, "static_screening_length_in_r²SCAN+rVV10_Å": 116.7, "carriers_trapped_by_the_perfect_sheet": {"about": "In the same cells and methods, the sheet with no defect was searched for a pair of holes or of electrons that traps itself, from joined atoms and broken bonds, and in HSE06 for a single carrier, from a few distortions. A positive depth means that they are lower trapped than in the band, and a negative one that the state is metastable. No barrier to trapping was calculated, and none of this was checked against a measurement.", "states": [{"carriers": "two electrons", "structure_in_HSE06": "Of the host's atoms, these have drawn together: Se–Sn from 3.37 to 2.87 Å, Se–Sn from 3.37 to 2.95 Å and Sn–Sn from 4.20 to 3.13 Å. Of the host's atoms, these have drawn apart: Se–Sn from 2.82 to 3.43 Å (×2). The sheet bends by 0.4 Å across the cell.", "transition": "(0/-2)", "below_the_conduction_band_eV": {"HSE06": -0.22, "screened hybrid": 0.1, "r²SCAN+rVV10": -0.31}}]}, "formation_energy_eV_per_formula_unit": {"HSE06": -0.79, "r²SCAN+rVV10": -0.65, "rev-vdW-DF2": -0.69}}, "formation_energy_when_neutral_eV": {"from solid In (I4/mmm) and α-Sn": {"HSE06": 0.35, "r²SCAN+rVV10": 0.27, "rev-vdW-DF2": 0.39}, "on the two limits": "They are lower bounds, since a guest's own compounds with the host's elements may form first, which can raise them by several eV.", "Sn-rich, with In from solid In (I4/mmm)": {"HSE06": 0.35, "r²SCAN+rVV10": 0.27, "rev-vdW-DF2": 0.39}, "Se-rich, with In from solid In (I4/mmm)": {"HSE06": -0.44, "r²SCAN+rVV10": -0.38, "rev-vdW-DF2": -0.29}}, "charge_with_the_Fermi_level_at_mid_gap": {"HSE06": "-1", "screened hybrid": "-1", "r²SCAN+rVV10": "-1", "rev-vdW-DF2": "-1"}, "charges_stable_within_the_gap": {"HSE06": [1, -1], "screened hybrid": [1, -1]}, "charge_transition_levels": [{"transition": "(+1/0)", "from_the_vacuum_eV": {"HSE06": -4.07, "screened hybrid": -4.16, "r²SCAN+rVV10": -4.17, "rev-vdW-DF2": -4.25, "r²SCAN+rVV10 with spin–orbit coupling": -4.18}, "above_the_valence_band_eV": {"HSE06": 0.71, "screened hybrid": 0.92, "r²SCAN+rVV10": 0.48, "rev-vdW-DF2": 0.28, "r²SCAN+rVV10 with spin–orbit coupling": 0.46}, "below_the_conduction_band_eV": {"HSE06": 0.89, "screened hybrid": 1.27, "r²SCAN+rVV10": 0.91, "rev-vdW-DF2": 0.73, "r²SCAN+rVV10 with spin–orbit coupling": 0.84}, "notes_on_the_results": {"caution": ["In HSE06 the charge 0 is never the lowest (negative U)."]}}, {"transition": "(0/-1)", "from_the_vacuum_eV": {"HSE06": -4.17, "screened hybrid": -4.18, "r²SCAN+rVV10": -4.12, "rev-vdW-DF2": -4.23, "r²SCAN+rVV10 with spin–orbit coupling": -4.13}, "above_the_valence_band_eV": {"HSE06": 0.61, "screened hybrid": 0.9, "r²SCAN+rVV10": 0.53, "rev-vdW-DF2": 0.3, "r²SCAN+rVV10 with spin–orbit coupling": 0.52}, "below_the_conduction_band_eV": {"HSE06": 0.99, "screened hybrid": 1.29, "r²SCAN+rVV10": 0.86, "rev-vdW-DF2": 0.71, "r²SCAN+rVV10 with spin–orbit coupling": 0.78}, "notes_on_the_results": {"caution": ["In HSE06 the charge 0 is never the lowest (negative U)."]}}, {"transition": "(+1/-1)", "from_the_vacuum_eV": {"HSE06": -4.12, "screened hybrid": -4.17, "r²SCAN+rVV10": -4.15, "rev-vdW-DF2": -4.24, "r²SCAN+rVV10 with spin–orbit coupling": -4.15}, "above_the_valence_band_eV": {"HSE06": 0.66, "screened hybrid": 0.91, "r²SCAN+rVV10": 0.5, "rev-vdW-DF2": 0.29, "r²SCAN+rVV10 with spin–orbit coupling": 0.49}, "below_the_conduction_band_eV": {"HSE06": 0.94, "screened hybrid": 1.28, "r²SCAN+rVV10": 0.88, "rev-vdW-DF2": 0.72, "r²SCAN+rVV10 with spin–orbit coupling": 0.81}}], "agreement_of_the_methods": "HSE06, r²SCAN+rVV10 and rev-vdW-DF2 agree on the sign of the formation energy from the elements, and span 0.12 eV, or 31% of the largest. HSE06, screened hybrid, r²SCAN+rVV10 and rev-vdW-DF2 agree on its charge at mid-gap. From the vacuum, the 4 functionals' (+1/0) levels span 0.18 eV, or 11% of HSE06's gap. From the vacuum, the 4 functionals' (0/-1) levels span 0.11 eV, or 7% of HSE06's gap. From the vacuum, the 4 functionals' (+1/-1) levels span 0.12 eV, or 8% of HSE06's gap.", "states": [{"charge": 1, "method": "HSE06", "net_spin_μB": 0, "structure": "One In lies 0.64 Å inwards and 0.15 Å sideways from a site of Sn, with 4 Se at 2.60, 2.63 and 2.66 (×2) Å. Of the host's atoms, these have drawn together: Se–Sn from 3.37 to 2.89 Å. Of the host's atoms, these have drawn apart: Se–Sn from 2.82 to 3.85 Å. The sheet bends by 0.2 Å across the cell.", "Bader_charges_e": ["In +1.15"], "one_electron_levels_in_the_gap_eV": {"HSE06": [], "r²SCAN+rVV10 with spin–orbit coupling": ["1.16 (×2): empty"]}, "charge_correction_eV": 0.42, "nearest_atoms": ["In 0.00 0.00 0.62", "Se 2.05 -1.55 1.18", "Se 0.20 0.45 -1.93", "Se -1.46 2.15 1.18", "Se -1.93 -1.78 1.08", "Se 2.28 2.61 0.96", "Sn -1.93 2.28 -1.53", "Sn -2.01 -2.32 -1.60", "Sn 2.23 -2.22 -1.49", "Sn 2.34 2.33 -1.74", "Sn -4.06 0.07 1.34"]}, {"charge": 0, "method": "HSE06", "net_spin_μB": 1, "structure": "One In lies 0.25 Å inwards from a site of Sn, with 3 Se at 2.69 and 2.79 (×2) Å.", "largest_moments_μB": ["In 0.41", "Se 0.09", "Se 0.09", "Se 0.08"], "Bader_charges_e": ["In +0.86"], "one_electron_levels_in_the_gap_eV": {"HSE06": ["0.25: up, filled, 54% on Se, 23% on In, 23% on Sn", "1.04: down, empty, 45% on Se, 34% on In, 21% on Sn"], "r²SCAN+rVV10 with spin–orbit coupling": ["0.24: filled", "0.78: empty"]}, "nearest_atoms": ["In 0.00 0.00 1.10", "Se 0.00 0.41 -1.56", "Se 2.09 -1.84 1.23", "Se -2.09 -1.84 1.22", "Se -2.05 2.56 1.14", "Se 2.05 2.56 1.14", "Sn 2.10 -2.25 -1.45", "Sn -2.10 -2.25 -1.45", "Sn 2.11 2.26 -1.55", "Sn -2.11 2.26 -1.55"]}, {"charge": -1, "method": "HSE06", "net_spin_μB": 0, "structure": "One In lies 0.37 Å outwards from a site of Sn, with 3 Se at 2.98 and 3.08 (×2) Å.", "Bader_charges_e": ["In +0.59"], "one_electron_levels_in_the_gap_eV": {"HSE06": [], "r²SCAN+rVV10 with spin–orbit coupling": []}, "charge_correction_eV": 0.44, "nearest_atoms": ["In 0.00 0.00 1.90", "Se 0.00 0.27 -1.07", "Se -2.22 -2.07 1.38", "Se 2.22 -2.07 1.38", "Se -2.11 2.61 1.32", "Se 2.11 2.61 1.32", "Sn -2.02 2.11 -1.33", "Sn 2.02 2.11 -1.33", "Sn -2.09 -2.27 -1.28", "Sn 2.09 -2.27 -1.28"]}], "lowest_neutral_shapes_of_the_search": [{"method": "r²SCAN+rVV10, roughly, in the small cell", "above_the_lowest_eV": 0.0, "net_spin_μB": 1, "structure": "One In lies 0.26 Å inwards from a site of Sn, with 3 Se at 2.68 and 2.78 (×2) Å."}, {"method": "r²SCAN+rVV10, roughly, in the small cell", "above_the_lowest_eV": 0.82, "net_spin_μB": 1, "structure": "One In lies 1.16 Å inwards and 1.21 Å sideways from a site of Sn, with 3 Se at 2.55, 2.61 and 2.69 Å and 1 Sn at 3.06 Å. Of the host's atoms, these have drawn apart: Se–Sn from 2.69 to 4.11 Å."}], "run_times": ["r²SCAN+rVV10 single point in our DFT code (48 atoms): 23 s on 4 vCPUs (AMD EPYC).", "r²SCAN+rVV10 rough relaxations of the search, up to eight in turn, in our DFT code, 16 runs (48 atoms): 128 to 2,873 s each on 4 vCPUs (AMD EPYC, Intel Xeon).", "relaxations with a learned potential, and not DFT (48 atoms): 3 s on one shared H100.", "relaxations with the learned potential PET-MAD, and not DFT (48 atoms): 107 s on 16 vCPUs (AMD EPYC).", "r²SCAN+rVV10 single point in our DFT code, 5 runs (100 atoms): 43 to 240 s each on 16 vCPUs (AMD EPYC, Intel Xeon).", "r²SCAN+rVV10 relaxation in our DFT code, 7 runs (100 atoms): 159 to 345 s each on 16 vCPUs (AMD EPYC, Intel Xeon).", "HSE06 single point in our DFT code (100 atoms): 12 s on one H200.", "HSE06 relaxation in our DFT code, 7 runs (100 atoms): 15 to 26 s each on one H200.", "HSE06 search for a lower electronic state in our DFT code, 3 runs (100 atoms): 29 to 36 s each on one H200.", "r²SCAN+rVV10 search for a lower electronic state in our DFT code, 3 runs (100 atoms): 126 to 212 s each on 16 vCPUs (AMD EPYC, Intel Xeon).", "screened hybrid single point in our DFT code (100 atoms): 36 s on one H200.", "screened hybrid single point with a search for a lower electronic state in our DFT code, 3 runs (100 atoms): 44 to 105 s each on one H200.", "rev-vdW-DF2 single point in our DFT code (100 atoms): 33 s on 16 vCPUs (AMD EPYC).", "rev-vdW-DF2 relaxation with a search for a lower electronic state in our DFT code, 3 runs (100 atoms): 77 to 327 s each on 16 vCPUs (AMD EPYC, Intel Xeon).", "r²SCAN+rVV10 spin–orbit single point in our DFT code (100 atoms): 15 s on one H200.", "r²SCAN+rVV10 spin–orbit single point with a search for a lower electronic state in our DFT code, 3 runs (100 atoms): 12 to 29 s each on one H200."]}